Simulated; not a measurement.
{"formula": "MgZnPbAs2", "space_group": "P3m1", "property": "electric field gradients and quadrupole couplings", "method": {"name": "r²SCAN", "program": "dft", "known_error": "In our tests on 74 crystals, 83 quadrupole couplings of various elements lay typically 10% from the measured ones, and within 25% four times in five, though small ones can be far off."}, "notes": ["The gradients are for atoms at rest. Vzz is the tensor's principal value of largest size. A coupling is the size of eQVzz/h, for the isotope's tabulated quadrupole moment Q (Stone, IAEA, INDC(NDS)-0833, 2021). A site's number counts its element's sites in the structure's order.", "Spin–orbit coupling is left out, which can move the gradients at and beside Pb. In our tests it moved some heavy elements' by next to nothing, and Bi's in Bi₂Se₃ by over half.", "We haven't compared a gradient at Pb with measurement, so the known error doesn't cover it.", "The remaining notes are on the crystal's structure and ground state.", "Without spin–orbit coupling, the gap in r²SCAN of a compound of Pb, Bi or Po can be far wider than the real one, as it is in PbTe and Bi₂Te₃.", "With spin–orbit coupling a gap in r²SCAN is usually too narrow, so it needn't be nearer the real one than the gap without."], "values": {"sites": {"Mg": {"Vzz_1e21_V_per_m2": 0.088, "asymmetry": 0.0, "isotope": "25Mg", "quadrupole_coupling_size_MHz": 0.424, "highest_NQR_line_MHz": 0.127}, "Zn": {"Vzz_1e21_V_per_m2": 2.53, "asymmetry": 0.0, "isotope": "67Zn", "quadrupole_coupling_size_MHz": 7.47, "highest_NQR_line_MHz": 2.24}, "Pb": {"Vzz_1e21_V_per_m2": 1.77, "asymmetry": 0.0}, "As1": {"Vzz_1e21_V_per_m2": -5.75, "asymmetry": 0.0, "Vzz_axis": "along c (towards a neighbouring Mg)", "isotope": "75As", "quadrupole_coupling_size_MHz": 43.3, "highest_NQR_line_MHz": 21.6}, "As2": {"Vzz_1e21_V_per_m2": 8.88, "asymmetry": 0.0, "Vzz_axis": "along c (towards a neighbouring Zn)", "isotope": "75As", "quadrupole_coupling_size_MHz": 66.8, "highest_NQR_line_MHz": 33.4}}}, "structure": {"cell": {"a": 4.295, "c": 7.28}, "sites": [["Mg", "1a", 0, 0, 0], ["Zn", "1b", "1/3", "2/3", 0.2573], ["Pb", "1c", "2/3", "1/3", 0.6282], ["As", "1a", 0, 0, 0.3606], ["As", "1b", "1/3", "2/3", 0.8854]], "relaxed_in": "r²SCAN", "starting_structure": "a calculated one from the Open Quantum Materials Database"}, "ground_state": {"method": "r²SCAN", "program": "dft", "energy_above_hull_meV_per_atom": 7, "magnetic_order": "none"}, "notes_on_the_results": {"notes": ["By Löwdin's projections, As1's p orbital along the axis of Vzz holds 1.49 electrons, and the two across it 1.46 each on average; As2's p orbital along the axis of Vzz holds 1.44 electrons, and the two across it 1.55 each on average. These counts move charge from anions to cations, so they compare only between sites with like neighbours, and to about 0.03 electron. In our tests an imbalance of under 0.2 electron followed the gradient poorly."]}, "run_times": {"this_property": ["r²SCAN single point with electric field gradients (5 atoms, 375 k-points): 10 s on 4 vCPUs (Intel Xeon).", "r²SCAN single point (5 atoms, 375 k-points): 15 s on 4 vCPUs (Intel Xeon).", "Together these used 1.7 vCPU-minutes."]}}